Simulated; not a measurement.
{"series": "The residual resistivity of Al5Mo (space group R-3c) with defects, about 6 for each 100 of all the crystal's sites", "what_changes": "the defect", "about": "These values are gathered from the members' own records, and the series may have further members that aren't given here. A pair of members is compared in the methods that have both. The methods disagree on it if two put it in opposite orders, each by more than any stated margin, and it's otherwise too close to tell if one is within that margin. Signs are counted likewise. A percentage is null where the mean size is within the margin. Agreement between methods doesn't show that they're right.", "quantities": [{"quantity": "the residual resistivity, in µΩ·cm", "methods_and_checks": ["The Kubo–Greenwood formula on plane-wave DFT in VASP, with our own extrapolation from an added scattering rate η to none, in three random supercells of about 200 sites, with their atoms at rest after relaxations by a learned potential and then PBEsol. The cells' scatter leaves a value unsure by several per cent or more, in all the methods alike, so close members' order is unsure. We didn't calculate whether a crystal would hold so much disorder. We compared about 680 of our results with about 3 defects for each 100 sites, in PBEsol, with the dilute limit by another method and program, which they needn't match exactly. In hosts with ample carriers, about 530 defects with no spin gave a median of 0.99 times that limit, with four fifths between 0.78 and 1.22 times, and all between 0.3 and 2.5. Another 70 weak scatterers, whose limit is under 5 µΩ·cm, gave 0.8 to 2.3 times, and 34 that were run with spin 0.2 to 1.9. In semimetals and other hosts with few carriers, 46 gave 0.1 to 3.3 times. That leaves out the cases that we call unresolved and ten whose guests lay in another place, and no larger amount was compared. The functionals share these errors, so their spread is no bound on them. This method narrowly passed its lab check on crystals. r²SCAN (or PBEsol, for three with moments) was off by a factor of 1.32 on average, where our limit for passing is 1.35, against the measured residual resistivities of 21 crystals with 2 to 26% of vacancies or solutes. It gave 0.6 to 1.3 times the measured value, but 3.5 times for one nitride whose perfect crystal is unstable. It put in the right order all ten pairs that differ only in amount, and whose measured values differ by over 20%. None had interstitials or exchanged atoms, and none was of NiAl, TiN, Ru, Mo, Rh or Ir."], "members": [{"member": "Al on sites of Mo", "r²SCAN": 103.0, "PBEsol": 100.0, "LDA": 99.5}, {"member": "Mo on sites of Al", "note": "Above about 300 µΩ·cm, localisation and the functionals' too small gaps matter, so the true value may be far higher.", "r²SCAN": 313.0, "PBEsol": 302.0, "LDA": 300.0}, {"member": "vacancies on sites of Al", "note": "In the relaxation up to 6 of a cell's atoms on sites moved by over 0.6 Å, so many of its defects may have changed their form, and the name says only how they began.", "r²SCAN": 119.0, "PBEsol": 121.0, "LDA": 121.0}, {"member": "vacancies on sites of Mo", "r²SCAN": 146.0, "PBEsol": 142.0, "LDA": 142.0}], "agreement": {"margin": 2.0, "all methods": {"on_each_member's_sign": {"agree": 4, "disagree": 0}, "on_each_pair's_order": {"agree": 6, "disagree": 0}}, "PBEsol against r²SCAN": {"on_each_member's_sign": {"agree": 4, "disagree": 0}, "on_each_pair's_order": {"agree": 6, "disagree": 0}, "mean_difference": -4.0, "mean_absolute_difference_as_percent_of_the_mean_size": 2.9, "mean_absolute_difference_in_changes_between_members_as_percent_of_their_mean_size": 6.1}, "LDA against r²SCAN": {"on_each_member's_sign": {"agree": 4, "disagree": 0}, "on_each_pair's_order": {"agree": 6, "disagree": 0}, "mean_difference": -4.62, "mean_absolute_difference_as_percent_of_the_mean_size": 3.3, "mean_absolute_difference_in_changes_between_members_as_percent_of_their_mean_size": 6.9}}}]}